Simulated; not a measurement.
{"formula": "Ca2ZnFeSi4O12", "space_group": "C2", "property": "magnetic ordering temperature, exchange couplings and magnons", "method": {"name": "r²SCAN+U (U = 2.5 eV on Fe) fit to collinear orders' energies, with a classical Monte Carlo", "program": "The DFT code and UppASD 6.0.2", "known_error": "On oxides and fluorides with a U it was mostly too low, and came within a quarter of the measured ordering temperature for 7 of 9 in our first test but only 1 of 11 in a second, where it gave 0.1 to 2 times the measured one, and it was far too high for a ferromagnetic iodide."}, "notes": ["The couplings are from the energies of collinear orders, with the relaxed crystal held. 10 runs were made, in cells of up to 40 atoms. The k-meshes have 24 to 30 points.", "The magnons are from linear spin-wave theory without anisotropy.", "The Curie–Weiss temperature is much rougher than an ordering temperature, and can have the wrong sign where couplings compete.", "A coupling's neighbours are the number of such pairs that an atom of its first site has, on average.", "With the same couplings, quantum spins S would have mean-field and Curie–Weiss temperatures (S + 1)/S times as large as these classical ones.", "With a U the couplings and magnons may still be too strong. Classical spins order too low, which can hide that in the temperature.", "The remaining notes are on the crystal's structure and ground state.", "In our tests on oxides, the gap in r²SCAN with a U missed measured ones by 0.5 eV on average, and was about as often too wide as too narrow.", "r²SCAN+U can choose the wrong magnetic order, or give one to a crystal that really has none."], "structure": {"cell": {"a": 9.825, "b": 8.993, "c": 5.261, "beta": 105.33}, "sites": [["Ca", "2a", 0, 0, 0], ["Ca", "2b", 0, 0.5988, 0.5], ["Zn", "2a", 0, 0.3922, 0], ["Fe", "2b", 0, 0.2059, 0.5], ["Si", "4c", 0.2124, 0.705, 0.0168], ["Si", "4c", 0.2131, 0.89, 0.5185], ["O", "4c", 0.1174, 0.3891, 0.3956], ["O", "4c", 0.1186, 0.2093, 0.9032], ["O", "4c", 0.138, 0.5495, 0.9254], ["O", "4c", 0.1377, 0.0445, 0.427], ["O", "4c", 0.1491, 0.8165, 0.7543], ["O", "4c", 0.1509, 0.7782, 0.2561]], "relaxed_in": "r²SCAN+U (U = 2.5 eV on Fe)", "starting_structure": "a calculated one from the Materials Project"}, "values": {"neel_temperature_K": 1.6, "mean_field_temperature_K": 2.4, "curie_weiss_temperature_K": -1.9, "model_keeps_the_order": true, "magnon_bandwidth_meV": 0.34, "fastest_magnon_speed_km_per_s": 0.21, "slowest_magnon_speed_km_per_s": 0.07, "mean_spins_with_what_they_induce_μB": {"Fe": 4.0}, "chief_couplings": [{"pair": "Fe–Fe", "distance_Å": 5.26, "neighbours": 2, "spins": "parallel", "J_meV": 0.03}, {"pair": "Fe–Fe", "distance_Å": 6.66, "neighbours": 4, "spins": "opposed", "J_meV": -0.14}, {"pair": "Fe–Fe", "distance_Å": 7.64, "neighbours": 4, "spins": "opposed", "J_meV": 0.0}, {"pair": "Fe–Fe", "distance_Å": 8.99, "neighbours": 2, "spins": "parallel", "J_meV": 0.0}]}, "ground_state": {"method": "r²SCAN+U", "program": "dft", "energy_above_hull_meV_per_atom": 6, "magnetic_order": "antiferromagnetic"}, "notes_on_the_results": {"notes": ["They are fitted to E = −Σ J e·e over pairs of unit vectors, so a positive J favours parallel spins. There are 4 couplings, out to 9.0 Å, which take in those of longer bonds. The fit misses the energies by 0.00 meV per spin, where those energies span 0.62 meV per spin.", "All of one atom's couplings add up to: Fe +0.61 meV. In such a sum each counts as positive where it favours this order. In the model, parallel spins lie 0.55 meV per spin above this order, with the structure held.", "In the model this order is stable against every small turn, so no spiral, canting or other order lies lower."]}, "run_times": {"this_property": ["r²SCAN+U single point, 10 runs (40 atoms, spin-polarised): from 21 s to 39 s (both of those: 24 k-points) on 16 vCPUs (AMD EPYC), summing to 4.5 min.", "UppASD, classical Heisenberg Monte Carlo temperature scan with the model's ground state and spin waves (2 spins and 12 couplings per cell, supercells of some thousands of spins): 22 s on 16 vCPUs (AMD EPYC).", "Together these used 78 vCPU-minutes."]}}